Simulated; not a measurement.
{"series": "Crystals in P-6m2 with 1+3 As, 3+3 Rh and 1 X in the primitive cell: Hall coefficients", "what_changes": "the element X, and at times its site or the structure's type", "about": "These values are gathered from the members' own records, and the series may have further members that aren't given here. A pair of members is compared in the methods that have both. The methods disagree on it if two put it in opposite orders, each by more than any stated margin, and it's otherwise too close to tell if one is within that margin. Signs are counted likewise. A percentage is null where the mean size is within the margin. Agreement between methods doesn't show that they're right.", "quantities": [{"quantity": "the mean weak-field Hall coefficient at 295 K, for equal mean free paths, in 1e-10 m³/C", "methods_and_checks": ["Plane-wave PAW DFT, on perfect crystals at zero pressure, some of which may really be disordered, or stable only at another pressure or temperature. The main method is r²SCAN. Every method takes the main one's 0 K lattice. The transport is semiclassical, and the scattering isn't calculated: all states are assumed to have equal paths. The mean is a third of the Hall tensor's trace, and is negative for electrons. Our Hall coefficients missed their lab check, which was fixed beforehand for equal paths. In 15 nonmagnetic compounds at room temperature, two of them silicides and none an aluminide, the main method's differed from the measured ones by a median 59%, with one sign wrong, and 5 of 14 elements' signs were wrong too. For equal times the compounds' differed by 57%, with no sign wrong. With the phonons' own scattering they differed by 39%, with no sign wrong, in the 14 that gave a value. Most of the measurements are of films or were read off figures, and three doubtful ones were left out. Other studies of three of our worst misses, which we looked for only afterwards, differ from those used by up to tenfold and lie nearer to ours, so these figures may overstate our errors up to twofold."], "members": [{"member": "MgRh6As4 (P-6m2)", "note": "In HSE06 the program warned of a possible lower state, with a gap or unpaired spins, though true metals can get that warning too. None was searched for. In r²SCAN its bands' parts of the mean Hall coefficient for equal paths nearly cancel, so unequal scattering could change even its sign.", "r²SCAN": 3.17, "PBEsol": 2.52, "LAK": 3.49, "HSE06": 3.85, "r²SCAN with spin–orbit coupling": 2.93}, {"member": "CaRh6As4 (P-6m2)", "note": "In HSE06 the program warned of a possible lower state, with a gap or unpaired spins, though true metals can get that warning too. None was searched for. In r²SCAN its bands' parts of the mean Hall coefficient for equal paths nearly cancel, so unequal scattering could change even its sign.", "r²SCAN": -0.068, "PBEsol": -0.221, "LAK": -0.035, "HSE06": 0.705, "r²SCAN with spin–orbit coupling": 0.151}, {"member": "SrRh6As4 (P-6m2)", "note": "In HSE06 the program warned of a possible lower state, with a gap or unpaired spins, though true metals can get that warning too. None was searched for. For a field along at least one axis, the Hall coefficient's sign depends on the scattering. In r²SCAN its bands' parts of the mean Hall coefficient for equal paths nearly cancel, so unequal scattering could change even its sign. In r²SCAN with spin–orbit coupling the Hall tensor's terms change sharply with energy, which our row of energies may not resolve, so at 295 K it may be 10% off or more.", "r²SCAN": -0.935, "PBEsol": -1.03, "LAK": -0.822, "HSE06": -0.506, "r²SCAN with spin–orbit coupling": -0.649}], "agreement": {"margin": 0.05, "all methods": {"on_each_member's_sign": {"agree": 2, "disagree": 1}, "on_each_pair's_order": {"agree": 3, "disagree": 0}}, "PBEsol against r²SCAN": {"on_each_member's_sign": {"agree": 3, "disagree": 0}, "on_each_pair's_order": {"agree": 3, "disagree": 0}, "mean_difference": -0.299, "mean_absolute_difference_as_percent_of_the_mean_size": 21.5, "mean_absolute_difference_in_changes_between_members_as_percent_of_their_mean_size": 13.5}, "LAK against r²SCAN": {"on_each_member's_sign": {"agree": 2, "disagree": 0, "too_close_to_tell": 1}, "on_each_pair's_order": {"agree": 3, "disagree": 0}, "mean_difference": 0.155, "mean_absolute_difference_as_percent_of_the_mean_size": 11.2, "mean_absolute_difference_in_changes_between_members_as_percent_of_their_mean_size": 7.0}, "HSE06 against r²SCAN": {"on_each_member's_sign": {"agree": 2, "disagree": 1}, "on_each_pair's_order": {"agree": 3, "disagree": 0}, "mean_difference": 0.627, "mean_absolute_difference_as_percent_of_the_mean_size": 45.1, "mean_absolute_difference_in_changes_between_members_as_percent_of_their_mean_size": 8.4}, "r²SCAN with spin–orbit coupling against r²SCAN": {"on_each_member's_sign": {"agree": 2, "disagree": 1}, "on_each_pair's_order": {"agree": 3, "disagree": 0}, "mean_difference": 0.0883, "mean_absolute_difference_as_percent_of_the_mean_size": 17.9, "mean_absolute_difference_in_changes_between_members_as_percent_of_their_mean_size": 12.8}}}, {"quantity": "the mean weak-field Hall coefficient at 295 K, for equal relaxation times, in 1e-10 m³/C", "methods_and_checks": ["Plane-wave PAW DFT, on perfect crystals at zero pressure, some of which may really be disordered, or stable only at another pressure or temperature. The main method is r²SCAN. Every method takes the main one's 0 K lattice. The transport is semiclassical, and the scattering isn't calculated: all states are assumed to have equal times. The mean is a third of the Hall tensor's trace, and is negative for electrons. Our Hall coefficients missed their lab check, which was fixed beforehand for equal paths. In 15 nonmagnetic compounds at room temperature, two of them silicides and none an aluminide, the main method's differed from the measured ones by a median 59%, with one sign wrong, and 5 of 14 elements' signs were wrong too. For equal times the compounds' differed by 57%, with no sign wrong. With the phonons' own scattering they differed by 39%, with no sign wrong, in the 14 that gave a value. Most of the measurements are of films or were read off figures, and three doubtful ones were left out. Other studies of three of our worst misses, which we looked for only afterwards, differ from those used by up to tenfold and lie nearer to ours, so these figures may overstate our errors up to twofold."], "members": [{"member": "MgRh6As4 (P-6m2)", "note": "In HSE06 the program warned of a possible lower state, with a gap or unpaired spins, though true metals can get that warning too. None was searched for. In r²SCAN its bands' parts of the mean Hall coefficient for equal paths nearly cancel, so unequal scattering could change even its sign.", "r²SCAN": 1.89, "PBEsol": 2.35, "LAK": 1.41, "HSE06": 1.91, "r²SCAN with spin–orbit coupling": 2.17}, {"member": "CaRh6As4 (P-6m2)", "note": "In HSE06 the program warned of a possible lower state, with a gap or unpaired spins, though true metals can get that warning too. None was searched for. In r²SCAN its bands' parts of the mean Hall coefficient for equal paths nearly cancel, so unequal scattering could change even its sign.", "r²SCAN": -1.04, "PBEsol": -1.15, "LAK": -1.04, "HSE06": -1.08, "r²SCAN with spin–orbit coupling": -0.908}, {"member": "SrRh6As4 (P-6m2)", "note": "In HSE06 the program warned of a possible lower state, with a gap or unpaired spins, though true metals can get that warning too. None was searched for. For a field along at least one axis, the Hall coefficient's sign depends on the scattering. In r²SCAN its bands' parts of the mean Hall coefficient for equal paths nearly cancel, so unequal scattering could change even its sign. In r²SCAN with spin–orbit coupling the Hall tensor's terms change sharply with energy, which our row of energies may not resolve, so at 295 K it may be 10% off or more.", "r²SCAN": -0.893, "PBEsol": -0.95, "LAK": -0.912, "HSE06": -1.23, "r²SCAN with spin–orbit coupling": -0.878}], "agreement": {"margin": 0.05, "all methods": {"on_each_member's_sign": {"agree": 3, "disagree": 0}, "on_each_pair's_order": {"agree": 2, "disagree": 1}}, "PBEsol against r²SCAN": {"on_each_member's_sign": {"agree": 3, "disagree": 0}, "on_each_pair's_order": {"agree": 3, "disagree": 0}, "mean_difference": 0.0977, "mean_absolute_difference_as_percent_of_the_mean_size": 16.4, "mean_absolute_difference_in_changes_between_members_as_percent_of_their_mean_size": 19.5}, "LAK against r²SCAN": {"on_each_member's_sign": {"agree": 3, "disagree": 0}, "on_each_pair's_order": {"agree": 3, "disagree": 0}, "mean_difference": -0.166, "mean_absolute_difference_as_percent_of_the_mean_size": 13.1, "mean_absolute_difference_in_changes_between_members_as_percent_of_their_mean_size": 16.4}, "HSE06 against r²SCAN": {"on_each_member's_sign": {"agree": 3, "disagree": 0}, "on_each_pair's_order": {"agree": 2, "disagree": 1}, "mean_difference": -0.119, "mean_absolute_difference_as_percent_of_the_mean_size": 10.4, "mean_absolute_difference_in_changes_between_members_as_percent_of_their_mean_size": 12.2}, "r²SCAN with spin–orbit coupling against r²SCAN": {"on_each_member's_sign": {"agree": 3, "disagree": 0}, "on_each_pair's_order": {"agree": 2, "disagree": 0, "too_close_to_tell": 1}, "mean_difference": 0.142, "mean_absolute_difference_as_percent_of_the_mean_size": 11.2, "mean_absolute_difference_in_changes_between_members_as_percent_of_their_mean_size": 9.0}}}, {"quantity": "the transverse magnetoresistance at 295 K, in 10 T and for a path of 10 nm, in %", "methods_and_checks": ["Plane-wave PAW DFT, on perfect crystals at zero pressure, some of which may really be disordered, or stable only at another pressure or temperature. The main method is r²SCAN. Every method takes the main one's 0 K lattice. The transport is semiclassical, and the scattering isn't calculated: all states are assumed to have equal paths. It's a mean over three axes at right angles, and has no lab check."], "members": [{"member": "MgRh6As4 (P-6m2)", "note": "In HSE06 the program warned of a possible lower state, with a gap or unpaired spins, though true metals can get that warning too. None was searched for.", "r²SCAN": 3.3, "PBEsol": 2.6, "LAK": 3.3, "HSE06": 3.6, "r²SCAN with spin–orbit coupling": 3.2}, {"member": "CaRh6As4 (P-6m2)", "note": "In HSE06 the program warned of a possible lower state, with a gap or unpaired spins, though true metals can get that warning too. None was searched for.", "r²SCAN": 1.4, "PBEsol": 1.4, "LAK": 1.4, "HSE06": 1.5, "r²SCAN with spin–orbit coupling": 1.4}, {"member": "SrRh6As4 (P-6m2)", "note": "In HSE06 the program warned of a possible lower state, with a gap or unpaired spins, though true metals can get that warning too. None was searched for.", "r²SCAN": 1.3, "PBEsol": 1.3, "LAK": 1.3, "HSE06": 1.3, "r²SCAN with spin–orbit coupling": 1.2}], "agreement": {"margin": 0.01, "all methods": {"on_each_member's_sign": {"agree": 3, "disagree": 0}, "on_each_pair's_order": {"agree": 3, "disagree": 0}}, "PBEsol against r²SCAN": {"on_each_member's_sign": {"agree": 3, "disagree": 0}, "on_each_pair's_order": {"agree": 3, "disagree": 0}, "mean_difference": -0.233, "mean_absolute_difference_as_percent_of_the_mean_size": 11.7, "mean_absolute_difference_in_changes_between_members_as_percent_of_their_mean_size": 35.0}, "LAK against r²SCAN": {"on_each_member's_sign": {"agree": 3, "disagree": 0}, "on_each_pair's_order": {"agree": 3, "disagree": 0}, "mean_difference": 0.0, "mean_absolute_difference_as_percent_of_the_mean_size": 0.0, "mean_absolute_difference_in_changes_between_members_as_percent_of_their_mean_size": 0.0}, "HSE06 against r²SCAN": {"on_each_member's_sign": {"agree": 3, "disagree": 0}, "on_each_pair's_order": {"agree": 3, "disagree": 0}, "mean_difference": 0.133, "mean_absolute_difference_as_percent_of_the_mean_size": 6.7, "mean_absolute_difference_in_changes_between_members_as_percent_of_their_mean_size": 15.0}, "r²SCAN with spin–orbit coupling against r²SCAN": {"on_each_member's_sign": {"agree": 3, "disagree": 0}, "on_each_pair's_order": {"agree": 3, "disagree": 0}, "mean_difference": -0.0667, "mean_absolute_difference_as_percent_of_the_mean_size": 3.3, "mean_absolute_difference_in_changes_between_members_as_percent_of_their_mean_size": 5.0}}}]}